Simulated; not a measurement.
{"formula": "MgPd2Cu", "space_group": "Fm-3m", "property": "surface energy and work function", "of": {"face": "(1 0 0)", "termination": "half a plane of Pd, with MgCu at 1.53 Å beneath it as cut"}, "method": {"name": "r²SCAN on a slab", "program": "dft", "known_error": "In our r²SCAN tests, work functions were 0.2 eV too low on average and up to 0.7 (37 faces of 16 crystals), and five elements' mean surface energies within 21% of measurement; compounds' are untested."}, "notes": ["The surface stress is rough: in our test on one face of a metal, it went from 0.8 to 1.9 N/m with the mesh and the thickness.", "The cut leaves half of one plane on each side, and a face that ends in a whole plane can have very different values.", "The cut breaks 21.5 Mg–Pd (2.64 Å), 21.5 Pd–Cu (2.64 Å), 21.5 Pd–Pd (3.05 Å) and 10.7 Mg–Cu (3.05 Å) bonds per nm², for the two new faces together.", "The slab is bare and stoichiometric. A learned potential (PET-OMat) chose its cut and starting positions, from which r²SCAN relaxed it. A reconstruction may have been missed, and no other thickness was tried."], "structure": {"cell": {"a": 6.104}, "sites": [["Mg", "4a", 0, 0, 0], ["Pd", "8c", 0.25, 0.25, 0.25], ["Cu", "4b", 0.5, 0.5, 0.5]], "relaxed_in": "r²SCAN", "starting_structure": "a calculated one from the Open Quantum Materials Database", "slab": {"atoms": 40, "thickness_A": 15.3, "surface_cell": {"a": 6.1, "b": 6.1, "gamma": 90.0}}}, "values": {"surface_energy_J_per_m2": 1.73, "work_function_eV": 4.01, "tensile_surface_stress_averaged_over_directions_N_per_m": 1.5, "outer_atoms_move_out_from_slab_middle_A": {"Pd": -0.23}}, "ground_state": {"method": "r²SCAN", "program": "dft", "energy_above_hull_meV_per_atom": 0, "magnetic_order": "none"}, "notes_on_the_results": {"notes": ["Another cut of this face gives 1.67 J/m², as the mean of its two sides."]}, "run_times": {"this_property": ["The learned potential PET-OMat, first guess at the structure, which DFT may not use (4 atoms): 9 s on 4 vCPUs (AMD EPYC).", "The learned potential PET-OMat, screening and relaxations of candidate slabs, 3 runs (at most 112 atoms): from 22 s (1 face) to 82 s (8 faces) on 16 vCPUs, summing to 2.3 min.", "r²SCAN relaxation in a fixed cell, 6 runs (cell with vacuum, 4 steps): from 13 s (16 atoms, 81 k-points) to 48 s (32 atoms, 45 k-points) on 16 vCPUs, summing to 3.0 min.", "r²SCAN single point, 6 runs: from 22 s (20 atoms, 169 k-points, cell with vacuum) to 73 s (32 atoms, 104 k-points, cell with vacuum) on 16 vCPUs, summing to 4.4 min.", "r²SCAN single point, 5 runs: from 68 s (4 atoms, 3,211 k-points) to 2.4 min (4 atoms, 3,627 k-points) on 4 vCPUs (Intel Xeon), summing to 8.0 min.", "Together these used 3.1 vCPU-hours.", "These runs were for 6 cuts of its faces together."]}}